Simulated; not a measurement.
{"formula": "In2SnO5", "space_group": "Cmcm", "property": "point defect", "of": {"defect": "Cl on O's site", "site": ["O", "8f", 0, 0.0503, 0.1158]}, "method": {"name": "HSE06 supercell at one k-point, with the atoms held where r²SCAN left them after a search in PBEsol, and corrected for its size", "program": "VASP 6.6.1, with our DFT code for the band gap and the permittivities, and pydefect 0.10.1 for the correction"}, "notes": ["Only the nearest neighbours are listed, so longer bonds may be left out.", "The remaining notes are on the crystal's structure and ground state.", "The gap of an oxide of Zn, Cd, In or tetravalent Sn in r²SCAN is often half the real one."], "caution": "Some of these results are doubtful; see the notes after them.", "structure": {"cell": {"a": 4.019, "b": 10.726, "c": 10.5}, "sites": [["Sn", "4c", 0, 0.182, 0.25], ["In", "8f", 0, 0.1379, 0.5668], ["O", "4c", 0, 0.7451, 0.25], ["O", "8f", 0, 0.0503, 0.1158], ["O", "8f", 0, 0.2995, 0.0866]], "relaxed_in": "r²SCAN", "starting_structure": "a guess, made by putting other elements into a known structure and scaling its cell"}, "values": {"host_band_gap_eV": 2.92, "stable_charges": [1, 0], "transition_levels": [{"charges": "+1/0", "above_valence_band_eV": 2.89, "below_conduction_band_eV": 0.03, "kind": "shallow donor"}]}, "ground_state": {"method": "r²SCAN", "program": "our DFT code", "energy_above_hull_meV_per_atom": 58, "magnetic_order": "none"}, "notes_on_the_results": {"notes": ["Charges from +1 to −1 were calculated, in a supercell of 80 atoms whose images lie 10.5 Å apart. There, at one mean-value k-point, away from Γ, VASP relaxed 13 defect structures with PBEsol, and then, with r²SCAN, the best at each charge that the defect held. A relaxation stops, often at its first step in the second functional, once it is predicted to gain under 4 meV more in the first or 8 meV in the second, and that gain is counted. One that runs out of steps may have up to 50 meV left. The size correction (after Kumagai and Oba) uses a static permittivity of 8.4 to 12.8 by axis. Of three sites it is on the one that is lowest at a charge of +1, by 0.54 and 0.64 eV in PBEsol. Its other charges were started only there, and on another site its levels may differ.", "VASP then ran HSE06 on two of the defect's structures and on the perfect cell, with the atoms held. Those are the states that were stable in r²SCAN or might become so, and the hybrid hasn't tested any other charge. The valence-band top is the perfect cell's highest level, moved by r²SCAN's step from its k-point to the true top, and the gap of 2.9 eV is HSE06's by our DFT code. These values leave out spin–orbit coupling, which hardly changes the ground state's gap.", "As the Fermi level rises through the gap, the defect's charge goes from +1 to 0. (+1/0) is shallow: no deeper state of its electron was found, and a hydrogen-like model with a calculated band mass of 0.24 free-electron masses binds it by roughly 0.031 eV. No negative state was found to be stable in the gap.", "Counting from the valence-band top, the study from r²SCAN's energies, in the same gap, has (+1/0) shallow, about 0.031 eV from the conduction-band bottom by a hydrogen-like model.", "At a charge of +1, it has 2 In at 2.49 to 2.79 Å, 1 Sn at 2.50 Å and 5 O at 2.84 to 3.01 Å, where O had 1 Sn at 1.99 Å, 2 In at 2.08 to 2.14 Å and 3 O at 2.66 to 2.82 Å, and lies 1.2 Å off the site.", "In HSE06 some of the charge is in a band at a charge of 0, so that state is left out.", "At a charge of −1 the extra electrons spread widely from each of the search's usual starting structures that settled in PBEsol, whose conduction band lies too low. So four distorted starting structures were relaxed again at a k-point where that band lies 1.27 eV higher. The lowest structure that kept those electrons localised was relaxed in r²SCAN at the usual k-point, but gave no such state there. A DX centre isn't ruled out.", "These further numbers aren't settled. A state at a charge of 0 isn't counted, since some of the charge is in a band. If it is counted, then by HSE06's own states, at +1 and 0, (+1/0) lies 0.58 eV inside the conduction band. The energy of so spread an electron depends on the cell. At its one k-point, the perfect crystal's lowest empty level lies 0.85 eV above the conduction-band bottom, and the electron gains up to 0.12 eV by exchange with itself.", "A shallow level's depth isn't the hybrid's own, since the model takes its mass and permittivity from the study in r²SCAN. HSE06 often makes so wide a gap too narrow, by a few tenths of an eV or, in the widest, by over 2 eV, so levels may lie further from one edge or both than is given, and one just inside the true gap may be missed."], "on_the_method": {"known_error": "Twenty donors' levels were 0.13 eV from measured ones on average, but the eight deeper than 0.1 eV were 0.3 off and the worst 1.2."}}, "run_times": {"this_property": ["Our DFT code, r²SCAN single point (16 atoms, 48 k-points): 8 s on 4 vCPUs (AMD EPYC).", "Our DFT code, HSE06 single point with band energies (16 atoms, 81 k-points, bands at 3 k-points): 2.0 min on 16 vCPUs (AMD EPYC).", "Our DFT code, r²SCAN single point with band energies (16 atoms, 96 k-points, bands at 4 k-points): 9 s on 4 vCPUs (AMD EPYC).", "Our DFT code, r²SCAN DFPT Γ-point phonons, permittivity and Born charges with their ground state (16 atoms, 80 k-points, further k-points of its own for the field's response): 72 s on 16 vCPUs (AMD EPYC).", "pydefect, finite-size charge corrections, 15 runs: 2 to 3 s each on 4 vCPUs (AMD EPYC), summing to 38 s.", "Its runs, timed or not, include those on the perfect crystal, and the semilocal search for the defect's structures."]}}